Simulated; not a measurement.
{"material": "amorphous SiO₂/largely crystalline HfO₂ with an oxide layer of P", "family": "dipole layers between amorphous silica and largely crystalline hafnia", "design": {"dopant": "P", "codopant": null, "share": 50}, "added_cations_1e14_per_cm2": {"P": 7.26}, "method": "Learned potentials made this structure. NEP89 quenched the two films, and PET-MAD relaxed them, and then, with every mass set to 25 u, melted the middle of the stack at 5000 K, held it at 3200 K for 4.5 ps, cooled it to 1400 K in 9 ps and then to 100 K, and relaxed it. r²SCAN at 500 eV (PAW, Γ point, dipole correction) then relaxed it for up to 12 steps, towards 0.12 eV/Å. Atoms tagged 0 stayed where the potentials put them, and those tagged 2 moved as one body. The undoped stacks' and crystalline oxides' values were calculated beforehand in the DFT code, with the same PAW files. A threshold shift is the vacuum step of a blank, which is the same stack with a layer of HfO₂, less this stack's. In trials with P alone, no chain of bonds joined the silica to the hafnia in 3 of 16 cells. The shift of such a cell is that of two separate faces with the oxide between them, and not of a bonded gate stack.", "check_against_measurements": "This method missed its check: for six elements, differences between mean shifts were 0.32 V off, where 0.25 was allowed and predicting no change gives 0.44. That supports a large change's direction, and not its size. The other quantities are unchecked. No measured shift was compared for P.", "limits": "There is no silicon channel, gate metal or fixed charge, and the layer was put at the interface by hand. The potentials have no explicit long-range electrostatics. PET-MAD's energies favour large dipoles more than r²SCAN's do, so it probably exaggerates differences between layers. The slab's free faces can set its gap. The melt's height is fixed by an assumed volume for each oxide, which the added thickness mostly repeats.", "note": "This is one small glass. Its step scatters from glass to glass by 0.6 to 1.2 V, depending on the layer, so only the mean of many is a prediction. A state's shares are as the DFT code divides it among the atoms, and another division would give other shares.", "zero_of_the_shifts": "The blank only adds HfO₂ to HfO₂, which should shift nothing, yet its vacuum step lies 0.26 ± 0.05 V from that of the stack with no layer, for an unknown cause. So the zero of these shifts is unsure by about that much, and those from the blank were mostly more negative than the measured ones.", "threshold_shift_of_all_cells_V": {"mean": -0.386, "standard_error": 0.126, "cells": 123, "mean_from_the_stack_with_no_layer": -0.117}, "r2SCAN": {"vacuum_step_hafnia_less_silica_eV": -1.171, "slab_gap_eV": 3.778, "highest_filled_state_shares": {"O": 0.95, "Si": 0.0, "Hf": 0.01, "P": 0.04}, "lowest_empty_state_shares": {"O": 0.4, "Si": 0.0, "Hf": 0.59, "P": 0.0}, "threshold_shift_V": 0.624, "largest_force_left_eV_per_angstrom": 0.31, "dopants": {"P": {"effective_coordination_number": 3.84, "oxygen_bond_angstrom": 1.535, "share_of_its_oxygens_on_Si": 0.21, "share_of_its_oxygens_on_Hf": 0.52}}, "Si_O_Si_bridges": 45, "oxygens_on_one_Si": 6, "O_O_bonds": 0}, "structure_from_the_learned_potentials": {"cell_angstrom": [10.5, 10.5, 30.0], "elements": "O O Si Si O O O O O Si O O O Si Si Si O O Si O Si O O Si O Si O Si O O O O O O O Si Si O Si O Si Si Si O O O Si Si O Si O O O O Si O O Si O O O O O O Si O O O O O Si O Hf O O O O Hf Hf Hf O O O O O Hf O Hf O Hf O O O O Hf Hf O O Hf O O O Hf Hf Hf O O O O Hf O O Hf O O Hf Hf O O O O O O O O Hf O Hf O O O O Hf O O O Hf Hf O Hf O O Hf O O O O P O O O O O O O O O O P O O O P P P O P P O P O O", "tags": "0101110001010011111010110011101101100000001000010100000110111011010100112212122211112121211122221212111212221122211211221221111211121221222112121111111111111111111111111111", "positions_angstrom": [[4.548, 9.423, 6.054], [9.846, 3.438, 9.135], [1.286, 8.733, 8.663], [0.533, 2.413, 9.559], [3.896, 1.692, 13.511], [4.026, 2.017, 10.926], [8.358, 1.677, 8.224], [8.595, 7.397, 7.518], [8.01, 4.345, 7.33], [4.371, 5.608, 9.875], [7.079, 8.586, 5.565], [0.114, 1.342, 10.692], [4.397, 6.359, 8.441], [4.321, 5.8, 6.945], [5.924, 7.158, 12.199], [3.974, 8.486, 14.198], [8.695, 8.334, 9.814], [8.207, 4.552, 11.912], [9.415, 5.506, 11.327], [0.946, 1.65, 8.207], [9.37, 7.176, 8.916], [2.76, 8.645, 7.976], [5.961, 1.51, 9.447], [4.142, 2.834, 12.325], [8.089, 6.135, 5.338], [7.242, 4.876, 5.985], [9.449, 9.691, 11.73], [4.607, 2.436, 9.453], [4.76, 8.069, 12.875], [6.336, 0.711, 5.082], [5.366, 6.435, 10.852], [2.866, 5.641, 10.508], [6.229, 2.314, 7.122], [7.102, 8.234, 11.911], [0.916, 3.391, 16.654], [0.662, 1.818, 6.596], [0.393, 9.435, 5.989], [3.767, 2.085, 8.056], [6.037, 2.273, 5.524], [2.039, 2.406, 6.02], [8.977, 3.139, 7.793], [6.831, 1.205, 8.122], [0.32, 10.322, 11.165], [0.237, 0.528, 5.69], [6.647, 10.227, 7.501], [4.456, 2.57, 5.383], [3.451, 2.866, 6.639], [8.645, 8.322, 11.435], [1.895, 8.942, 5.547], [1.936, 4.484, 11.189], [9.952, 2.892, 6.511], [6.951, 3.549, 5.013], [3.434, 4.455, 6.921], [9.718, 8.455, 5.395], [8.378, 7.651, 5.93], [4.846, 4.057, 9.599], [1.763, 3.315, 10.075], [3.227, 8.516, 6.402], [8.565, 2.341, 16.134], [0.431, 4.94, 11.586], [1.378, 10.203, 12.404], [3.613, 6.975, 6.074], [5.611, 3.527, 12.516], [9.099, 5.799, 9.742], [6.135, 9.835, 6.004], [6.398, 5.95, 13.182], [0.512, 7.299, 8.84], [9.377, 6.987, 12.021], [0.296, 9.447, 7.602], [5.799, 5.492, 6.379], [6.937, 4.426, 12.955], [1.185, 9.524, 10.046], [1.479, 0.176, 23.458], [5.314, 8.93, 22.978], [8.149, 2.094, 19.845], [0.111, 0.179, 24.93], [2.994, 2.091, 18.632], [9.316, 1.925, 24.558], [1.478, 7.176, 23.456], [9.316, 8.924, 24.56], [2.794, 8.912, 20.154], [8.744, 10.39, 18.322], [1.267, 7.176, 21.395], [9.365, 7.94, 19.972], [5.359, 7.178, 24.936], [2.905, 7.115, 19.32], [8.171, 0.175, 24.986], [4.728, 5.03, 20.939], [2.591, 1.926, 23.174], [9.892, 1.745, 20.796], [4.039, 3.132, 20.972], [4.114, 0.557, 20.916], [0.112, 7.178, 24.931], [8.171, 3.676, 24.985], [4.063, 8.924, 24.561], [6.728, 7.176, 23.463], [9.96, 5.402, 16.65], [0.064, 5.431, 22.973], [2.547, 1.856, 20.485], [7.839, 1.926, 23.174], [5.957, 9.462, 19.134], [9.961, 3.852, 14.682], [1.593, 1.729, 17.367], [1.479, 3.676, 23.457], [4.781, 9.07, 20.942], [8.17, 7.175, 24.987], [5.359, 0.177, 24.935], [7.84, 5.427, 23.173], [4.275, 10.061, 14.675], [5.767, 1.922, 20.859], [7.842, 8.925, 23.174], [5.36, 3.677, 24.937], [4.063, 5.425, 24.563], [0.194, 0.283, 16.783], [2.786, 5.21, 20.097], [4.064, 1.924, 24.563], [7.668, 1.807, 17.856], [6.426, 3.768, 21.381], [0.064, 8.93, 22.974], [5.313, 5.43, 22.979], [4.322, 7.059, 20.847], [0.111, 3.677, 24.929], [2.918, 3.676, 24.985], [6.695, 7.878, 21.172], [1.166, 3.376, 21.315], [0.795, 5.306, 20.685], [9.364, 10.336, 21.002], [6.728, 0.175, 23.463], [6.621, 0.098, 21.374], [1.029, 6.656, 18.88], [0.639, 9.603, 18.815], [2.919, 0.175, 24.985], [0.589, 9.007, 20.726], [0.064, 1.93, 22.972], [2.592, 8.926, 23.17], [9.712, 5.005, 19.665], [9.315, 5.425, 24.559], [6.727, 3.676, 23.463], [5.312, 1.931, 22.979], [9.586, 6.516, 18.284], [1.314, 0.376, 21.355], [2.918, 7.175, 24.984], [7.825, 9.185, 20.245], [2.591, 5.426, 23.172], [4.059, 10.214, 17.686], [1.918, 0.362, 14.598], [2.887, 3.87, 12.384], [3.41, 0.866, 14.718], [3.327, 1.677, 15.962], [7.563, 6.089, 18.198], [8.923, 1.795, 13.646], [1.481, 5.304, 15.062], [9.713, 8.362, 17.206], [5.63, 5.681, 16.661], [6.867, 3.706, 17.624], [7.493, 3.786, 14.357], [6.252, 8.158, 16.691], [4.057, 7.261, 17.726], [5.132, 7.229, 16.634], [4.302, 7.356, 15.303], [5.45, 5.126, 19.086], [2.375, 8.501, 13.908], [5.439, 0.041, 18.049], [1.254, 9.601, 13.832], [0.416, 4.589, 15.755], [0.554, 1.831, 19.229], [8.742, 2.818, 14.67], [6.442, 5.119, 17.928], [5.736, 1.425, 18.86], [10.053, 9.749, 17.721], [10.473, 9.191, 14.349], [6.497, 0.354, 16.973]]}, "structure_after_r2SCAN": {"cell_angstrom": [10.5, 10.5, 30.0], "elements": "O O Si Si O O O O O Si O O O Si Si Si O O Si O Si O O Si O Si O Si O O O O O O O Si Si O Si O Si Si Si O O O Si Si O Si O O O O Si O O Si O O O O O O Si O O O O O Si O Hf O O O O Hf Hf Hf O O O O O Hf O Hf O Hf O O O O Hf Hf O O Hf O O O Hf Hf Hf O O O O Hf O O Hf O O Hf Hf O O O O O O O O Hf O Hf O O O O Hf O O O Hf Hf O Hf O O Hf O O O O P O O O O O O O O O O P O O O P P P O P P O P O O", "tags": "0101110001010011111010110011101101100000001000010100000110111011010100112212122211112121211122221212111212221122211211221221111211121221222112121111111111111111111111111111", "positions_angstrom": [[4.548, 9.423, 6.054], [9.848, 3.445, 9.129], [1.286, 8.733, 8.663], [0.528, 2.414, 9.561], [3.988, 1.865, 13.551], [4.076, 2.085, 10.955], [8.358, 1.677, 8.224], [8.595, 7.397, 7.518], [8.01, 4.345, 7.33], [4.364, 5.63, 9.878], [7.079, 8.586, 5.565], [0.095, 1.336, 10.677], [4.397, 6.359, 8.441], [4.321, 5.8, 6.945], [5.913, 7.247, 12.192], [4.075, 8.692, 14.231], [8.742, 8.392, 9.796], [8.208, 4.619, 11.876], [9.428, 5.55, 11.308], [0.946, 1.65, 8.207], [9.375, 7.2, 8.912], [2.76, 8.645, 7.976], [5.96, 1.524, 9.442], [4.201, 2.948, 12.329], [8.089, 6.135, 5.338], [7.242, 4.876, 5.985], [9.477, 9.711, 11.766], [4.617, 2.463, 9.456], [4.8, 8.21, 12.891], [6.336, 0.711, 5.082], [5.31, 6.482, 10.884], [2.839, 5.65, 10.448], [6.229, 2.314, 7.122], [7.102, 8.288, 11.834], [1.216, 4.043, 16.536], [0.662, 1.818, 6.596], [0.393, 9.435, 5.989], [3.767, 2.085, 8.056], [6.037, 2.273, 5.524], [2.039, 2.406, 6.02], [8.977, 3.139, 7.793], [6.831, 1.205, 8.122], [0.346, 10.333, 11.178], [0.237, 0.528, 5.69], [6.647, 10.227, 7.501], [4.456, 2.57, 5.383], [3.451, 2.866, 6.639], [8.659, 8.364, 11.415], [1.895, 8.942, 5.547], [1.935, 4.507, 11.176], [9.952, 2.892, 6.511], [6.951, 3.549, 5.013], [3.434, 4.455, 6.921], [9.718, 8.455, 5.395], [8.378, 7.651, 5.93], [4.866, 4.087, 9.59], [1.759, 3.3, 10.1], [3.227, 8.516, 6.402], [8.924, 2.931, 16.231], [0.436, 4.978, 11.568], [1.421, 10.271, 12.401], [3.613, 6.975, 6.074], [5.67, 3.637, 12.537], [9.086, 5.83, 9.729], [6.135, 9.835, 6.004], [6.429, 6.066, 13.18], [0.512, 7.299, 8.84], [9.387, 7.03, 11.996], [0.296, 9.447, 7.602], [5.799, 5.492, 6.379], [6.986, 4.548, 12.962], [1.191, 9.52, 10.053], [2.006, 1.116, 23.601], [5.841, 9.87, 23.122], [8.572, 2.924, 20.031], [0.637, 1.119, 25.074], [3.385, 2.927, 18.664], [9.843, 2.865, 24.701], [2.005, 8.116, 23.6], [9.843, 9.864, 24.704], [3.274, 9.821, 20.321], [9.19, 11.188, 18.515], [1.789, 8.108, 21.552], [9.893, 8.834, 20.141], [5.886, 8.119, 25.08], [3.409, 8.021, 19.465], [8.698, 1.115, 25.13], [5.271, 5.949, 21.078], [3.118, 2.866, 23.318], [10.379, 2.663, 20.952], [4.585, 4.034, 21.002], [4.623, 1.473, 21.041], [0.638, 8.118, 25.075], [8.697, 4.616, 25.128], [4.59, 9.864, 24.705], [7.254, 8.116, 23.606], [10.562, 6.2, 16.89], [0.59, 6.371, 23.117], [3.078, 2.77, 20.558], [8.366, 2.866, 23.318], [6.488, 10.274, 19.315], [9.896, 4.823, 14.947], [1.92, 2.494, 17.471], [2.005, 4.616, 23.6], [5.28, 9.994, 21.105], [8.697, 8.115, 25.131], [5.886, 1.118, 25.079], [8.366, 6.367, 23.317], [4.351, 10.268, 14.736], [6.319, 2.837, 20.986], [8.368, 9.865, 23.318], [5.886, 4.618, 25.08], [4.59, 6.365, 24.706], [0.536, 1.061, 16.851], [3.314, 6.146, 20.296], [4.59, 2.864, 24.707], [8.117, 2.562, 18.017], [6.953, 4.69, 21.537], [0.591, 9.87, 23.118], [5.84, 6.37, 23.123], [4.885, 7.985, 20.909], [0.637, 4.617, 25.073], [3.445, 4.616, 25.128], [7.242, 8.734, 21.392], [1.697, 4.282, 21.427], [1.309, 6.232, 20.862], [9.887, 11.246, 21.166], [7.255, 1.115, 23.607], [7.114, 0.995, 21.526], [1.528, 7.537, 19.066], [1.129, 10.508, 18.915], [3.446, 1.115, 25.129], [1.119, 9.936, 20.858], [0.59, 2.87, 23.116], [3.119, 9.866, 23.314], [10.197, 5.891, 19.887], [9.842, 6.366, 24.702], [7.254, 4.616, 23.606], [5.839, 2.871, 23.122], [10.089, 7.338, 18.462], [1.818, 1.333, 21.473], [3.444, 8.115, 25.128], [8.353, 10.058, 20.464], [3.118, 6.366, 23.316], [4.528, 10.969, 17.939], [2.005, 0.566, 14.55], [2.922, 3.953, 12.367], [3.468, 1.06, 14.75], [3.397, 1.895, 15.979], [8.071, 6.944, 18.235], [9.691, 2.539, 13.812], [1.681, 5.934, 14.898], [10.164, 9.164, 17.394], [6.094, 6.362, 16.793], [7.442, 4.516, 17.796], [7.634, 3.977, 14.353], [6.48, 8.886, 16.498], [4.472, 7.954, 17.808], [5.468, 7.85, 16.65], [4.526, 7.67, 15.392], [6.017, 5.966, 19.238], [2.476, 8.69, 13.971], [5.912, 0.825, 18.226], [1.339, 9.768, 13.872], [0.69, 5.327, 15.786], [0.915, 2.723, 19.312], [9.093, 3.448, 14.787], [6.972, 5.927, 18.054], [6.209, 2.239, 18.999], [10.484, 10.563, 17.868], [10.573, 9.381, 14.439], [6.943, 1.107, 17.127]]}, "run_times": ["melt and quench of 2 cells with the learned potential PET-MAD, 64 runs (172 atoms): 2,562 to 6,478 s each on 4 vCPUs (AMD EPYC, Intel Xeon).", "r²SCAN relaxation, 127 runs (172 atoms): 106 to 929 s each on 16 vCPUs (AMD EPYC, Intel Xeon).", "HSE06 single point, 4 runs (172 atoms): 365 to 768 s each on 16 vCPUs (AMD EPYC, Intel Xeon)."]}